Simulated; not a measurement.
{"formula": "La2AuGaSe5", "space_group": "Cmc2_1", "property": "spontaneous polarisation and its reversal", "method": {"name": "r²SCAN+rVV10, by the Berry phase along a path from a relaxed non-polar structure, at 0 K", "program": "The DFT code, with our own scripts for that structure, the path, the branch and the barrier", "known_error": "In our tests on 22 ferroelectric phases, the polarisation at 0 K was typically 28% from the one measured at finite temperature and usually too high, by half or more in all five with barriers under 5 meV per atom. At worst it was 6.6 times the measured one in SrBi₂Ta₂O₉ and 3.5 times in Sn₂P₂S₆, or 1.9 and 2.3 times other published values, which we took up only after seeing those misses. No measurement tests the barrier or the field."}, "notes": ["The polarisation is the change from the reference, a non-polar structure halfway to the reversed crystal, on the one branch that the Berry phase follows over 7 points of a path from there to the crystal, which are interpolated and not relaxed. It is the charge that this route carries, and one that moves other atoms, or turns whole molecules, can give another size or the opposite sign.", "The reference was relaxed with its symmetry held, and is given with its own axes, origin and order of sites.", "The shifts of the crystal's sites run from the reference to the crystal, and are measured from the mean of the Se atoms.", "The reference is the top of the path. Another route could be easier.", "The ideal field comes from the path's steepest slope of the energy against the polarisation, with the whole crystal turning over at once. Real crystals switch at far lower fields, by moving the walls between domains, if they don't break down first.", "Of three far references that were found, DFT was given only the two that a learned potential, PET-OMat, chose after relaxing each itself. No value here is the potential's.", "References were sought only in the crystal's primitive cell. An antipolar order that needs a larger cell wasn't tried, and could lie far lower, even below the crystal.", "The values leave out spin–orbit coupling."], "caution": "Some of these results are doubtful; see the notes after them.", "structure": {"cell": {"a": 4.177, "b": 18.434, "c": 11.741}, "sites": [["La", "4a", 0, 0.1144, 0], ["La", "4a", 0, 0.1169, 0.3846], ["Au", "4a", 0, 0.2523, 0.5912], ["Ga", "4a", 0, 0.4105, 0.216], ["Se", "4a", 0, 0.0392, 0.6308], ["Se", "4a", 0, 0.3093, 0.3458], ["Se", "4a", 0, 0.3167, 0.0368], ["Se", "4a", 0, 0.3703, 0.692], ["Se", "4a", 0, 0.4928, 0.3981]], "relaxed_in": "r²SCAN+rVV10", "starting_structure": "a calculated one from the Alexandria database"}, "values": {"spontaneous_polarisation_μC_per_cm2": 20.4, "switching_barrier_upper_bound_meV_per_atom": 39.3, "polar_well_depth_upper_bound_meV_per_atom": 39.3, "ideal_switching_field_upper_bound_MV_per_cm": 17.6, "its_components_along_the_axes_μC_per_cm2": {"c": 20.4}, "quanta_between_branches_μC_per_cm2": {"c": 41.6}, "shifts_along_the_polarisation_Å": {"La1": 0.34, "La2": 0.17, "Au": -0.93, "Ga": 0.53, "Se1": -0.47, "Se2": 0.16, "Se3": 0.33, "Se4": 0.25, "Se5": -0.27}, "reference_band_gap_eV": 0.55, "reference_energy_above_the_crystal_meV_per_atom": 39.3, "reference_structure": {"space_group": "Cmcm", "cell": {"a": 4.104, "b": 18.981, "c": 11.475}, "sites": [["La", "8f", 0, 0.3913, 0.0506], ["Au", "4c", 0, 0.7504, 0.25], ["Ga", "4c", 0, 0.114, 0.25], ["Se", "4a", 0, 0, 0], ["Se", "4c", 0, 0.5432, 0.25], ["Se", "4c", 0, 0.8792, 0.25], ["Se", "8f", 0, 0.1953, 0.0881]]}}, "ground_state": {"method": "r²SCAN+rVV10", "program": "dft", "energy_above_hull_meV_per_atom": 92, "magnetic_order": "none"}, "notes_on_the_results": {"notes": ["The path has a gap at every point that was calculated.", "The search went on to far references, which take a large shear, or a shift of over 1.2 Å for some atom or 0.56 Å as a root mean square. Their paths' values are printed only for comparison, since a real crystal may well not switch by so long a route.", "A far one, in space group C2/c, lies 166 meV per atom above the crystal. Its unrelaxed path's barrier is 187 meV per atom, and it carries 0.4 μC/cm².", "A far one, in space group C2/c, lies 173 meV per atom above the crystal. It gives no polarisation, since it has no gap, or one under 0.15 eV, in r²SCAN+rVV10 (whose gaps are usually too narrow).", "The remaining notes are on the crystal's structure and ground state.", "At its size, the gap in r²SCAN+rVV10 is typically 20 to 40% too narrow, by our tests, and can be under half the real one."]}, "run_times": {"this_property": ["r²SCAN+rVV10 relaxation, 5 runs (18 atoms): from 10 s (40 k-points, 2 steps) to 49 s (81 k-points, 10 steps) on 16 vCPUs, summing to 2.7 min.", "r²SCAN+rVV10 single point, 3 runs (18 atoms): from 23 s (80 k-points) to 2.0 min (240 k-points) on 16 vCPUs (Intel Xeon), summing to 3.5 min.", "r²SCAN+rVV10 single point with band energies, 5 runs (18 atoms): from 8 s (20 k-points, bands at 10 k-points) to 25 s (20 k-points, bands at 67 k-points) on 16 vCPUs, summing to 79 s.", "r²SCAN+rVV10 single point with Berry-phase polarisation, 17 runs (18 atoms, 108 k-points): 8 to 53 s each on 16 vCPUs, summing to 6.5 min.", "The learned potential PET-OMat, screening of polarisation-switching paths (18 atoms, 3 paths): 13 s on 4 vCPUs (AMD EPYC).", "Together these used 3.7 vCPU-hours."]}}